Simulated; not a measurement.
{"formula": "Ag2Al2Te3Se", "space_group": "C2", "property": "point defect", "of": {"defect": "Ag vacancy"}, "method": {"name": "r²SCAN+rVV10 supercell at one k-point, searched from several starting structures in PBEsol, corrected for its size, and set against HSE06's band edges", "program": "VASP 6.6.1, with our DFT code for the band edges and the permittivity, and pydefect 0.10.1 for the correction", "known_error": "This sort of defect wasn't checked systematically, but donors' levels deeper than 0.1 eV were 0.4 eV from measured ones on average, and anion vacancies' 0.6 eV; formation energies were 0.5 eV off for Schottky and Frenkel pairs, nearly all in halides, and a like calculation of neutral oxygen vacancies was 0.8 eV off."}, "notes": ["Charges from +1 to −1 were calculated, in a supercell of 48 atoms whose images lie 11.6 Å apart. There, at one mean-value k-point, away from Γ, VASP relaxed six defect structures with PBEsol, and then, with r²SCAN+rVV10, the best at each charge that the defect held. A relaxation stops, often at its first step in the second functional, once it is predicted to gain under 4 meV more in the first or 8 meV in the second, and that gain is counted. One that runs out of steps may have up to 50 meV left. The size correction (after Kumagai and Oba) uses a static permittivity of 9.1 to 9.4 by axis.", "The remaining notes are on the crystal's structure and ground state.", "r²SCAN+rVV10 puts Cu's and Ag's filled d levels too high, so such a compound's gap is typically 0.6 to 1.1 eV too narrow, and can close.", "With spin–orbit coupling a gap in r²SCAN+rVV10 is usually too narrow, so it needn't be nearer the real one than the gap without."], "structure": {"cell": {"a": 13.175, "b": 6.289, "c": 6.218, "beta": 117.11}, "sites": [["Ag", "4c", 0.1188, 0, 0.8582], ["Al", "4c", 0.1205, 0.4774, 0.3822], ["Te", "2a", 0, 0.7102, 0], ["Te", "4c", 0.25, 0.7346, 0.7307], ["Se", "2b", 0, 0.27, 0.5]], "relaxed_in": "r²SCAN+rVV10", "starting_structure": "a calculated one from the Open Quantum Materials Database"}, "values": {"host_band_gap_eV": 2.07, "stable_charges": [0, -1], "transition_levels": [{"charges": "0/-1", "above_valence_band_eV": 0.06, "below_conduction_band_eV": 2.0, "kind": "shallow acceptor"}], "formation_energy_with_fermi_level_at_valence_band_top_eV": {"0": 0.9, "-1": 0.96}, "formation_energy_with_fermi_level_in_mid_gap_eV": -0.07, "growth_for_these_energies": {"favours_the_defect": "most", "chemical_potentials_from_elements_at_0_K_eV": {"Ag": -0.12}, "in_equilibrium_with": ["the phases into which the crystal would decompose, in its place", "elemental Te", "solid Ag₂Te from our own calculations"]}, "opposite_growth": {"chemical_potentials_from_elements_at_0_K_eV": {"Ag": 0.0}, "in_equilibrium_with": ["the phases into which the crystal would decompose, in its place", "elemental Ag"], "adds_to_formation_energy_eV": 0.12}}, "ground_state": {"method": "r²SCAN+rVV10", "program": "our DFT code", "energy_above_hull_meV_per_atom": 15, "magnetic_order": "none"}, "notes_on_the_results": {"notes": ["Aligned by the mean electrostatic potential, HSE06's valence-band top lies 0.33 eV below r²SCAN+rVV10's, and its conduction-band bottom 0.13 eV above r²SCAN+rVV10's, whose gap is 1.61 eV with the supercell's settings. These values leave out spin–orbit coupling, which narrows the ground state's gap by 0.13 eV. Unless it is said below, a deep level stays put while those edges move, so its depth changes by that edge's shift.", "The level (0/−1) is shallow: no deeper state of its hole was found by a search that began in PBEsol, and a hydrogen-like model with a calculated band mass of 0.41 free-electron masses binds it by roughly 0.064 eV.", "At a charge of −1, its nearest Se (at first 2.67 Å away) moves about 0.1 Å inwards, and its 3 nearest Te (at first 2.77 to 2.79 Å away) move about 0.2 Å inwards.", "These energies put the crystal 16 meV per atom above its competing phases of other formulas, which is within the functional's error, so it is taken as level with them, which narrows the chemical potentials' range or fixes them.", "With the Fermi level less than 1.10 eV below the conduction-band bottom its energy is below zero, so it would form until it had pushed the Fermi level back."]}, "run_times": {"this_property": ["Our DFT code, r²SCAN single point, 2 runs (8 atoms): 12 s (48 k-points) and 15 s (180 k-points) on 4 vCPUs (AMD EPYC).", "Our DFT code, r²SCAN single point with band energies, 3 runs (8 atoms): from 7 s (48 k-points, bands at 5 k-points) to 23 s (75 k-points, bands at 4 k-points) on 4 vCPUs, summing to 46 s.", "Our DFT code, HSE06 single point with band energies (8 atoms, 50 k-points, bands at 3 k-points): 1.7 min on 16 vCPUs (AMD EPYC).", "Our DFT code, r²SCAN DFPT Γ-point phonons, permittivity and Born charges with their ground state (8 atoms, 72 k-points, 6×6×6 k-mesh for the density and further k-points of its own for the field's response): 6 s on one H100 GPU.", "pydefect, finite-size charge corrections, 5 runs: 2 to 3 s each on 4 vCPUs (AMD EPYC), summing to 11 s.", "Its runs, timed or not, include those on the perfect crystal, and any on an element, but not those behind its hull of competing phases."]}}